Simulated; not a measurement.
{"formula": "Ba8In", "space_group": "I4/mmm", "property": "magnetic moments under pressure", "method": {"name": "r²SCAN, from cells of slightly less and more volume with the shape and atoms relaxed, at 0 K", "program": "dft", "known_error": "In our tests of r²SCAN on three strongly magnetic metals, the net moment's fall with pressure was within 12% of the measured one in two of them, but three times too small in YFe₂, and in 29 crystals whose d ln m/d ln V was 1 or more, another meta-GGA found no magnetic order in half, and typically differed by a factor of two in the rest."}, "caution": "The crystal's structure or ground state is in some doubt; see the notes after the results.", "values": {"log_moment_slope_with_log_volume": 0.64, "hydrostatic_bulk_modulus_GPa": 9.0}, "structure": {"cell": {"a": 14.93, "c": 4.768}, "sites": [["Ba", "8h", 0.3604, 0.3604, 0], ["Ba", "8i", 0.3351, 0, 0], ["In", "2a", 0, 0, 0]], "relaxed_in": "r²SCAN", "starting_structure": "a calculated one from the Alexandria database"}, "ground_state": {"method": "r²SCAN", "program": "dft", "energy_above_hull_meV_per_atom": 48, "magnetic_order": "antiferromagnetic"}, "notes_on_the_results": {"notes": ["With 2% less and more volume (steps of 0.02 in ln V), and the shape and atoms relaxed, in the same magnetic order, the pressure changes by +0.19 and −0.17 GPa, which is a bulk modulus of 9.0 GPa. Each 1% of volume changes a by 0.42% and c by 0.17%.", "The integral of the spin density's size, which is 0.43 μB per atom, changes by −1.48% when squeezed and by +1.08% when stretched, so d ln m/d ln V is 0.64.", "The remaining notes are on the crystal's structure and ground state.", "Only some starts reach its moments, and DFT often gives such a metal moments that the real one lacks, so this one's may not be real."]}, "run_times": {"this_property": ["r²SCAN relaxation in a fixed cell, 5 runs (9 atoms, 192 k-points, spin-polarised): from 34 s to 59 s (both of those: 2 steps) on 16 vCPUs, summing to 4.2 min."]}}